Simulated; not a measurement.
{"material": "amorphous Zr₇₆La₁₆Hf₈ oxide", "family": "amorphous high-κ oxides", "design": {"base": "Zr", "second": "Hf", "second_percent": 8, "third": "La", "third_percent": 16, "fourth": null, "fourth_percent": 0, "nitrogen": 0}, "nominal_atomic_percent": {"Hf": 2.74, "La": 5.48, "O": 65.75, "Zr": 26.03}, "method": "One cell of this glass, which learned potentials quenched from the melt and DFT then relaxed. One cell's values scatter about the glass's. Springs kept the hot anions from pairing. So fast a quench leaves more disorder than a real glass has, and the composition may really crystallise or unmix. VASP then calculated the cells in r²SCAN+rVV10 at one k-point, without spin. A learned potential proposes how the ions follow a strain or a field, and directions in which it slides are pinned. That can leave one cell's modulus a fifth too high. The moduli are Voigt's averages, an upper bound. Neighbours are counted within 1.32 times the cation's usual distance to its three nearest anions, and their means are over the cations. The mean bond length averages each kind of bond's median. The formation energy is from the elements' crystals and molecules, with no correction. The electrons' responses are plain r²SCAN's. The spectrum is of independent electrons on a finer mesh, with the empty bands raised by HSE06's shift. Tauc's line is fitted where α is 30,000 to 200,000 per cm, and no gap is given where it ends well below the cells' lowest transitions. The index is at 633 nm, from ε∞ in a finite field, with that spectrum's dispersion.", "check_against_measurements": {"summary": "Against measurements on dense films and bulk glasses of oxides and oxynitrides, this method's mean error, and its root-mean-square error in a change, were: density 1% low and 5% (45 cases); Young's modulus 18% low and 21% (29 cases); index 1% high and 3% (34 cases); dielectric constant κ 3% low and 37% (76 cases); Tauc gap 13% low and 23% (31 cases, and 1 with no value). Over amorphous materials of all sorts, they were 1% high and 2% for 50 bond lengths, and 1% high and 13% for 53 coordination numbers. No formation energy or thermal conductivity was compared.", "properties": {"density": {"bar": "met", "least_change_taken_as_resolved": "12%"}, "Young's modulus": {"bar": "missed, with an error in a change of 21% (23% among films), against a bar of 11% and 64% for predicting no change", "least_change_taken_as_resolved": "26%"}, "refractive index": {"bar": "missed, with an error in a change of 4.1% among films, against a bar of 3.5% and 19% for predicting no change", "least_change_taken_as_resolved": "7%"}, "dielectric constant κ": {"bar": "missed, with an error in a change of 37% (45% among films), against a bar of 15% and 90% for predicting no change", "least_change_taken_as_resolved": "57%"}, "Tauc gap": {"bar": "missed, with an error in a change of 23%, against a bar of 9% and 39% for predicting no change", "least_change_taken_as_resolved": "26%"}, "mean bond length": {"bar": "missed, with an error in a change of 2.7% among films, against a bar of 2% and 22% for predicting no change", "least_change_taken_as_resolved": "4%"}, "mean coordination number": {"bar": "missed, with an error in a change of 13% (15% among films), against a bar of 10% and 69% for predicting no change", "least_change_taken_as_resolved": "17%"}}}, "known_limit": "In the comparison with measurements, five of nine films with much La or Zr had a calculated κ of 1.6 to 1.8 times the measured one, though two of LaLuO₃ had a third too little. So a rise in κ that comes from adding either may not be real.", "atoms_in_the_cell": {"Hf": 3, "La": 6, "O": 67, "Zr": 26}, "density_g_per_cm3": 5.963, "youngs_modulus_gpa": 138.104, "mean_coordination": 6.6, "mean_bond_length_angstrom": 2.204, "formation_energy_ev_per_atom": -3.695, "bulk_modulus_gpa": 122.129, "shear_modulus_gpa": 52.65, "failures": [], "structure_from_the_learned_potential": {"cubic_cell_side_angstrom": 11.065, "positions_angstrom": {"Hf": [[2.67, 3.644, 0.67], [8.437, 4.109, 4.044], [1.075, 1.942, 3.84]], "La": [[4.431, 2.885, 9.12], [10.803, 2.153, 9.231], [6.667, 0.503, 7.074], [1.946, 6.964, 0.907], [10.835, 9.331, 9.361], [2.746, 6.424, 7.952]], "O": [[4.354, 2.756, 1.129], [3.333, 4.963, 2.132], [0.071, 0.816, 5.194], [9.155, 5.287, 2.375], [7.009, 7.101, 10.472], [4.169, 7.095, 5.876], [0.187, 0.32, 10.864], [6.246, 9.291, 0.322], [7.966, 8.29, 8.225], [9.46, 5.688, 7.782], [1.15, 3.849, 4.801], [2.896, 1.899, 4.856], [10.152, 2.99, 3.477], [10.448, 8.342, 7.236], [8.396, 10.752, 2.857], [9.7, 5.891, 4.952], [2.512, 9.506, 0.915], [6.216, 4.729, 0.868], [3.456, 4.95, 10.326], [1.334, 3.016, 2.066], [4.241, 4.683, 4.531], [6.195, 4.639, 9.147], [0.162, 8.319, 2.057], [2.127, 2.257, 10.305], [6.482, 2.204, 10.097], [4.343, 7.253, 0.874], [2.408, 0.68, 2.671], [0.591, 4.751, 0.055], [8.492, 2.053, 7.859], [9.712, 2.524, 0.623], [1.091, 7.202, 9.7], [1.002, 9.337, 4.635], [5.894, 8.153, 3.398], [9.04, 3.823, 6.009], [4.732, 7.319, 9.073], [3.554, 4.153, 7.298], [4.19, 1.311, 7.306], [8.664, 10.751, 5.832], [8.383, 7.934, 2.527], [7.628, 1.191, 1.01], [0.621, 5.705, 2.69], [6.137, 2.991, 6.872], [7.092, 5.747, 6.567], [5.239, 2.26, 3.809], [5.319, 11.061, 2.035], [11.055, 0.284, 2.595], [7.068, 8.121, 5.684], [2.568, 7.314, 3.423], [9.741, 7.247, 10.683], [1.497, 6.238, 5.772], [6.896, 10.684, 9.296], [6.662, 5.169, 3.833], [10.582, 0.033, 7.752], [4.245, 0.458, 10.182], [7.959, 2.081, 4.684], [6.195, 10.876, 4.55], [8.912, 4.119, 9.795], [1.996, 10.487, 9.182], [0.831, 4.963, 8.213], [2.333, 8.751, 7.142], [11.063, 2.792, 7.074], [3.518, 10.426, 5.595], [9.089, 9.909, 0.063], [9.466, 8.477, 4.793], [3.467, 9.558, 3.348], [5.164, 9.688, 7.723], [7.328, 3.164, 2.415]], "Zr": [[4.305, 3.071, 5.886], [7.005, 1.205, 3.109], [7.625, 9.329, 4.119], [9.529, 1.771, 6.096], [10.086, 7.017, 3.267], [2.351, 0.249, 10.903], [5.32, 5.969, 10.51], [8.742, 7.3, 6.657], [6.1, 0.314, 10.988], [2.297, 5.422, 4.045], [4.795, 8.886, 1.906], [7.698, 4.132, 7.83], [0.0, 4.72, 6.346], [1.364, 9.836, 2.689], [8.263, 8.162, 0.552], [10.57, 9.954, 5.981], [9.652, 0.447, 1.196], [10.658, 4.038, 1.769], [3.394, 10.472, 7.639], [6.291, 8.676, 9.133], [5.224, 4.029, 2.625], [5.903, 6.561, 5.122], [7.62, 3.305, 0.208], [4.052, 0.43, 3.893], [10.621, 5.753, 9.587], [2.836, 8.488, 5.173]]}}, "structure_relaxed_by_dft": {"cubic_cell_side_angstrom": 11.025, "positions_angstrom": {"Hf": [[2.647, 3.638, 0.651], [8.409, 4.105, 4.031], [1.071, 1.925, 3.808]], "La": [[4.41, 2.886, 9.079], [10.809, 2.12, 9.163], [6.653, 0.521, 7.063], [1.931, 6.928, 0.876], [10.801, 9.274, 9.348], [2.722, 6.416, 7.949]], "O": [[4.346, 2.741, 1.082], [3.302, 4.936, 2.117], [0.08, 0.792, 5.163], [9.119, 5.269, 2.361], [6.983, 7.077, 10.424], [4.128, 7.063, 5.863], [0.215, 0.316, 10.856], [6.226, 9.255, 0.334], [7.957, 8.259, 8.205], [9.42, 5.655, 7.747], [1.154, 3.835, 4.759], [2.877, 1.896, 4.826], [10.112, 2.96, 3.464], [10.42, 8.295, 7.224], [8.373, 10.722, 2.864], [9.655, 5.861, 4.927], [2.561, 9.441, 0.931], [6.204, 4.724, 0.865], [3.432, 4.947, 10.264], [1.325, 2.985, 2.042], [4.245, 4.698, 4.501], [6.181, 4.632, 9.118], [0.146, 8.299, 2.013], [2.14, 2.242, 10.247], [6.46, 2.195, 10.049], [4.331, 7.206, 0.881], [2.408, 0.671, 2.627], [0.611, 4.722, 0.059], [8.485, 2.053, 7.832], [9.682, 2.506, 0.609], [1.075, 7.178, 9.668], [0.98, 9.258, 4.615], [5.853, 8.115, 3.4], [9.031, 3.8, 5.986], [4.699, 7.317, 9.045], [3.526, 4.165, 7.256], [4.161, 1.336, 7.265], [8.628, 10.713, 5.815], [8.343, 7.901, 2.545], [7.6, 1.191, 1.01], [0.618, 5.68, 2.679], [6.106, 2.988, 6.86], [7.069, 5.713, 6.522], [5.215, 2.268, 3.789], [5.286, 0.003, 2.011], [11.024, 0.263, 2.603], [7.032, 8.093, 5.681], [2.539, 7.317, 3.391], [9.7, 7.196, 10.667], [1.463, 6.225, 5.745], [6.883, 10.652, 9.277], [6.646, 5.154, 3.805], [10.559, 0.042, 7.724], [4.222, 0.419, 10.086], [7.914, 2.08, 4.678], [6.148, 10.842, 4.533], [8.901, 4.126, 9.774], [1.973, 10.422, 9.187], [0.817, 4.917, 8.2], [2.311, 8.737, 7.14], [0.04, 2.758, 7.014], [3.471, 10.418, 5.604], [9.065, 9.871, 0.077], [9.434, 8.448, 4.79], [3.459, 9.53, 3.367], [5.163, 9.67, 7.672], [7.311, 3.161, 2.402]], "Zr": [[4.272, 3.069, 5.861], [6.978, 1.211, 3.098], [7.589, 9.296, 4.122], [9.505, 1.753, 6.054], [10.06, 7.007, 3.264], [2.352, 0.246, 10.9], [5.299, 5.959, 10.47], [8.711, 7.27, 6.626], [6.059, 0.33, 10.959], [2.29, 5.421, 4.027], [4.755, 8.852, 1.89], [7.667, 4.116, 7.789], [0.01, 4.697, 6.32], [1.374, 9.773, 2.686], [8.227, 8.128, 0.568], [10.546, 9.908, 5.975], [9.624, 0.445, 1.204], [10.615, 4.02, 1.755], [3.382, 10.452, 7.654], [6.274, 8.659, 9.099], [5.213, 4.027, 2.602], [5.859, 6.539, 5.084], [7.599, 3.299, 0.207], [4.042, 0.431, 3.893], [10.546, 5.705, 9.552], [2.828, 8.474, 5.175]]}}, "run_times": ["melt and quench on the learned potential PET-MAD-S 1.6 (with VASP's single points, to correct its pressure), 6 runs (97 to 102 atoms): 5,313 to 10,795 s each on 4 vCPUs (AMD EPYC).", "r²SCAN+rVV10 relaxation in VASP, 6 runs (97 to 102 atoms): 318 to 2,179 s each on 16 vCPUs (AMD EPYC, Intel Xeon).", "r²SCAN response to a field in VASP, 4 runs (97 to 102 atoms): 1,966 to 3,064 s each on 16 vCPUs (AMD EPYC, Intel Xeon).", "r²SCAN response to a field in VASP (again, by damped steps, as the Born charges had missed their sum rule) (102 atoms): 4,430 s on 16 vCPUs (AMD EPYC).", "r²SCAN+rVV10 force constants in VASP, 4 runs (97 to 102 atoms): 673 to 971 s each on 16 vCPUs (AMD EPYC).", "r²SCAN+rVV10 elastic constants in VASP, 6 runs (97 to 102 atoms): 954 to 1,754 s each on 16 vCPUs (AMD EPYC, Intel Xeon).", "HSE06 levels in VASP, 4 runs (97 to 102 atoms): 189 to 1,010 s each on 16 vCPUs (AMD EPYC).", "r²SCAN optical spectrum in VASP, 4 runs (97 to 102 atoms): 680 to 1,266 s each on 16 vCPUs (AMD EPYC, Intel Xeon)."]}